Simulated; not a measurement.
{"formula": "LiBC4O8", "space_group": "Pnma", "property": "spin–orbit splittings at the band edges", "method": {"name": "r²SCAN with spin–orbit coupling", "program": "dft", "known_error": "In our tests on 11 semiconductors with no atom heavier than tellurium, r²SCAN's split-off energies were typically 5% under the measured ones (in Carrier and Wei, arXiv:cond-mat/0403409), while its gaps are usually too narrow, and its spin splittings have had only one test against measurement (Sakano et al., arXiv:1205.3005)."}, "notes": ["The bands, and so the gap, were made self-consistent with spin–orbit coupling, with no atom moved.", "The crystal has an inversion, which with time reversal keeps every level twofold, so no band's spins are split.", "Coordinates of k are in the reciprocal axes of the conventional cell.", "The remaining notes are on the crystal's structure and ground state.", "The gap in r²SCAN is typically 20 to 30% too narrow, by our tests."], "structure": {"cell": {"a": 6.428, "b": 7.476, "c": 13.188}, "sites": [["Li", "4c", 0.0213, 0.25, 0.1817], ["B", "4c", 0.0927, 0.25, 0.5414], ["C", "4c", 0.2607, 0.25, 0.0178], ["C", "4c", 0.4117, 0.25, 0.1069], ["C", "8d", 0.1477, 0.6466, 0.1446], ["O", "4c", 0.0732, 0.25, 0.0276], ["O", "4c", 0.1013, 0.25, 0.428], ["O", "4c", 0.3557, 0.25, 0.1948], ["O", "4c", 0.368, 0.25, 0.934], ["O", "8d", 0.0311, 0.5485, 0.1891], ["O", "8d", 0.1985, 0.0949, 0.584]], "relaxed_in": "r²SCAN", "starting_structure": "a measured one from the Crystallography Open Database"}, "values": {"r²SCAN_gap_without_the_coupling_eV": 3.92, "r²SCAN_gap_with_the_coupling_eV": 3.92, "valence_top_at": "Γ", "conduction_bottom_at": "near k = (0, 0.42, 0)", "valence_spin_splitting_meV": 0, "valence_spin_splitting_coefficient_α_eV_Å": 0, "conduction_spin_splitting_meV": 0, "conduction_spin_splitting_coefficient_α_eV_Å": 0}, "ground_state": {"method": "r²SCAN", "program": "dft", "energy_above_hull_meV_per_atom": 115, "magnetic_order": "none"}, "notes_on_the_results": {"notes": ["Without the coupling, neither edge is a threefold level that lies clear of the other bands, so no split-off energy is given."]}, "run_times": {"this_property": ["r²SCAN+SOC single point with band energies (56 atoms, 18 k-points, with a search for the band edges over many further k-points): 34 s on 16 vCPUs (AMD EPYC)."]}}